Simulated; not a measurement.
{"formula": "C7H7KO6S", "space_group": "P-1", "property": "spin–orbit splittings at the band edges", "method": {"name": "r²SCAN with spin–orbit coupling", "program": "dft", "known_error": "In our tests on 11 semiconductors with no atom heavier than tellurium, r²SCAN's split-off energies were typically 5% under the measured ones (in Carrier and Wei, arXiv:cond-mat/0403409), while its gaps are usually too narrow, and its spin splittings have had only one test against measurement (Sakano et al., arXiv:1205.3005)."}, "notes": ["The bands, and so the gap, were made self-consistent with spin–orbit coupling, with no atom moved.", "The crystal has an inversion, which with time reversal keeps every level twofold, so no band's spins are split.", "Coordinates of k are in the reciprocal axes of the conventional cell.", "The remaining notes are on the crystal's structure and ground state.", "The gap in r²SCAN+rVV10 is typically 20 to 30% too narrow, by our tests."], "caution": "The crystal's structure or ground state is in some doubt; see the notes after the results.", "structure": {"cell": {"a": 5.941, "b": 6.537, "c": 12.358, "alpha": 92.8, "beta": 96.39, "gamma": 106.06}, "sites": [["K", "2i", 0.1013, 0.3149, 0.1086], ["H", "2i", 0.1899, 0.8581, 0.2483], ["H", "2i", 0.3358, 0.3584, 0.4679], ["H", "2i", 0.3585, 0.8747, 0.4417], ["H", "2i", 0.4066, 0.8323, 0.7132], ["H", "2i", 0.4204, 0.7381, 0.8746], ["H", "2i", 0.5081, 0.3822, 0.6636], ["H", "2i", 0.4781, 0.0114, 0.1302], ["C", "2i", 0.0208, 0.7539, 0.4981], ["C", "2i", 0.0755, 0.8082, 0.3103], ["C", "2i", 0.1172, 0.7603, 0.6147], ["C", "2i", 0.1683, 0.2651, 0.7183], ["C", "2i", 0.1696, 0.8167, 0.4186], ["C", "2i", 0.2232, 0.3157, 0.5312], ["C", "2i", 0.3187, 0.3271, 0.6397], ["O", "2i", 0.0072, 0.2959, 0.3137], ["O", "2i", 0.1511, 0.0988, 0.9062], ["O", "2i", 0.253, 0.4832, 0.907], ["O", "2i", 0.3508, 0.8314, 0.6331], ["O", "2i", 0.4639, 0.7056, 0.1406], ["O", "2i", 0.5247, 0.85, 0.8386], ["S", "2i", 0.2867, 0.2851, 0.8578]], "relaxed_in": "r²SCAN+rVV10", "starting_structure": "a measured one from the Crystallography Open Database"}, "values": {"r²SCAN_gap_without_the_coupling_eV": 3.6, "r²SCAN_gap_with_the_coupling_eV": 3.6, "valence_top_at": "zone-boundary point k = (0.5, 0, 0)", "conduction_bottom_at": "zone-boundary point k = (0.5, 0, 0)", "valence_spin_splitting_meV": 0, "valence_spin_splitting_coefficient_α_eV_Å": 0, "conduction_spin_splitting_meV": 0, "conduction_spin_splitting_coefficient_α_eV_Å": 0}, "ground_state": {"method": "r²SCAN+rVV10", "program": "dft", "energy_above_hull_meV_per_atom": 145, "magnetic_order": "none"}, "notes_on_the_results": {"notes": ["Without the coupling, neither edge is a threefold level that lies clear of the other bands, so no split-off energy is given.", "The remaining notes are on the crystal's structure and ground state.", "Its volume ends 6% smaller than in the measured structure from which it began."]}, "run_times": {"this_property": ["r²SCAN single point, 2 runs (44 atoms): 7 s (24 k-points) and 21 s (100 k-points) on 16 vCPUs (AMD EPYC).", "r²SCAN single point with band energies, 2 runs (44 atoms, 24 k-points): 10 s (bands at 23 k-points) and 25 s (bands at 87 k-points) on 16 vCPUs (AMD EPYC).", "r²SCAN+SOC single point with band energies (44 atoms, 24 k-points, with a search for the band edges over many further k-points): 30 s on 16 vCPUs (AMD EPYC).", "Together these used 25 vCPU-minutes."]}}